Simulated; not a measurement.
{"formula": "Sc2NbRu5B2", "space_group": "P4/mbm", "property": "electric field gradients and quadrupole couplings", "method": {"name": "r²SCAN", "program": "dft", "known_error": "In our tests on 74 crystals, 83 quadrupole couplings of various elements lay typically 10% from the measured ones, and within 25% four times in five, though small ones can be far off."}, "notes": ["The gradients are for atoms at rest. Vzz is the tensor's principal value of largest size. A coupling is the size of eQVzz/h, for the isotope's tabulated quadrupole moment Q (Stone, IAEA, INDC(NDS)-0833, 2021). A site's number counts its element's sites in the structure's order."], "caution": "Some of these results are doubtful; see the notes after them.", "structure": {"cell": {"a": 9.425, "c": 3.054}, "sites": [["Sc", "4g", 0.1738, 0.6738, 0], ["Nb", "2a", 0, 0, 0], ["Ru", "2c", 0, 0.5, 0.5], ["Ru", "8j", 0.0728, 0.2167, 0.5], ["B", "4g", 0.3787, 0.8787, 0]], "relaxed_in": "r²SCAN", "starting_structure": "a calculated one from the Alexandria database"}, "values": {"sites": {"Sc": {"Vzz_1e21_V_per_m2": 2.08, "asymmetry": 0.67, "isotope": "45Sc", "quadrupole_coupling_size_MHz": 11.1, "highest_NQR_line_MHz": 2.26}, "Nb": {"Vzz_1e21_V_per_m2": -4.32, "asymmetry": 0.0, "isotope": "93Nb", "quadrupole_coupling_size_MHz": 33.4, "highest_NQR_line_MHz": 5.57}, "Ru1": {"Vzz_1e21_V_per_m2": -9.58, "asymmetry": 0.84, "isotope": "101Ru", "quadrupole_coupling_size_MHz": 107, "highest_NQR_line_MHz": 29.0}, "Ru2": {"Vzz_1e21_V_per_m2": -2.15, "asymmetry": 0.72, "isotope": "101Ru", "quadrupole_coupling_size_MHz": 23.9, "highest_NQR_line_MHz": 6.63}, "B": {"Vzz_1e21_V_per_m2": 0.05, "asymmetry": 0.79, "Vzz_axis": "at right angles to c", "isotope": "11B", "quadrupole_coupling_size_MHz": 0.048, "highest_NQR_line_MHz": 0.026}}}, "ground_state": {"method": "r²SCAN", "program": "dft", "energy_above_hull_meV_per_atom": 10, "magnetic_order": "none"}, "notes_on_the_results": {"notes": ["At B, a coarser mesh of k-points changes the gradient by 18%.", "By Löwdin's projections, B's p orbital along the axis of Vzz holds 0.87 electrons, and the two across it 0.86 each on average. These counts move charge from anions to cations, so they compare only between sites with like neighbours, and to about 0.03 electron. In our tests an imbalance of under 0.2 electron followed the gradient poorly.", "At Sc, Nb, Ru1 and Ru2, a coarser mesh of k-points may change the gradient by up to a quarter, or by 0.04 × 10²¹ V/m² where it is small.", "Where the asymmetry is near 1, Vzz's sign and axis say little."]}, "run_times": {"this_property": ["r²SCAN single point with electric field gradients, 2 runs (20 atoms): 14 s (324 k-points) and 18 s (700 k-points) on 16 vCPUs.", "r²SCAN single point (20 atoms, 324 k-points): 17 s on 16 vCPUs (AMD EPYC).", "Together these used 13 vCPU-minutes."]}}